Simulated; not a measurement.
{"formula": "SbO(AsO4)", "space_group": "P2_12_12_1", "property": "electric field gradients and quadrupole couplings", "method": {"name": "r²SCAN", "program": "dft", "known_error": "In our tests on 74 crystals, 83 quadrupole couplings of various elements lay typically 10% from the measured ones, and within 25% four times in five, though small ones can be far off."}, "notes": ["The gradients are for atoms at rest. Vzz is the tensor's principal value of largest size. A coupling is the size of eQVzz/h, for the isotope's tabulated quadrupole moment Q (Stone, IAEA, INDC(NDS)-0833, 2021). A site's number counts its element's sites in the structure's order.", "Spin–orbit coupling is left out, which can move the gradients at and beside Sb. In our tests it moved some heavy elements' by next to nothing, and Bi's in Bi₂Se₃ by over half.", "The remaining notes are on the crystal's structure and ground state.", "The gap in r²SCAN is typically 20 to 30% too narrow, by our tests."], "caution": "The crystal's structure or ground state is in some doubt; see the notes after the results.", "values": {"sites": {"Sb": {"Vzz_1e21_V_per_m2": 7.52, "asymmetry": 0.57, "isotope": "121Sb", "quadrupole_coupling_size_MHz": 98.7, "highest_NQR_line_MHz": 28.0}, "As": {"Vzz_1e21_V_per_m2": 2.23, "asymmetry": 0.72, "Vzz_axis": "at 62° to its shortest bond (to O)", "isotope": "75As", "quadrupole_coupling_size_MHz": 16.8, "highest_NQR_line_MHz": 9.07}, "O1": {"Vzz_1e21_V_per_m2": 14.6, "asymmetry": 0.59, "isotope": "17O", "quadrupole_coupling_size_MHz": 9.06, "highest_NQR_line_MHz": 2.57}, "O2": {"Vzz_1e21_V_per_m2": 12.8, "asymmetry": 0.54, "isotope": "17O", "quadrupole_coupling_size_MHz": 7.94, "highest_NQR_line_MHz": 2.26}, "O3": {"Vzz_1e21_V_per_m2": 15.8, "asymmetry": 0.42, "isotope": "17O", "quadrupole_coupling_size_MHz": 9.78, "highest_NQR_line_MHz": 2.84}, "O4": {"Vzz_1e21_V_per_m2": 15.2, "asymmetry": 0.51, "isotope": "17O", "quadrupole_coupling_size_MHz": 9.41, "highest_NQR_line_MHz": 2.7}, "O5": {"Vzz_1e21_V_per_m2": 14.6, "asymmetry": 0.56, "isotope": "17O", "quadrupole_coupling_size_MHz": 9.03, "highest_NQR_line_MHz": 2.57}}}, "structure": {"cell": {"a": 4.923, "b": 8.789, "c": 9.215}, "sites": [["Sb", "4a", 0.1171, 0.152, 0.3972], ["As", "4a", 0.1069, 0.5291, 0.7879], ["O", "4a", 0.0503, 0.5011, 0.9675], ["O", "4a", 0.0797, 0.8243, 0.0283], ["O", "4a", 0.1778, 0.6123, 0.2454], ["O", "4a", 0.1869, 0.0201, 0.8061], ["O", "4a", 0.2226, 0.706, 0.7494]], "relaxed_in": "r²SCAN", "starting_structure": "a calculated one from the Materials Project"}, "ground_state": {"method": "r²SCAN", "program": "dft", "energy_above_hull_meV_per_atom": 0, "magnetic_order": "none"}, "notes_on_the_results": {"notes": ["By Löwdin's projections, As's p orbital along the axis of Vzz holds 0.61 electrons, and the two across it 0.66 each on average. These counts move charge from anions to cations, so they compare only between sites with like neighbours, and to about 0.03 electron. In our tests an imbalance of under 0.2 electron followed the gradient poorly.", "The remaining notes are on the crystal's structure and ground state.", "Only estimates put some other structures of this formula higher, so one may still be lower. They rest partly on a stored DFT result in the DFT code's r²SCAN+rVV10, shifted by a fit to the scale of the DFT code's r²SCAN, and partly on a structure that a learned potential relaxed, and DFT didn't."]}, "run_times": {"this_property": ["r²SCAN single point with electric field gradients (28 atoms, 90 k-points): 15 s on 16 vCPUs (AMD EPYC).", "r²SCAN single point (28 atoms, 90 k-points): 15 s on 16 vCPUs (AMD EPYC).", "Together these used 8.0 vCPU-minutes."]}}